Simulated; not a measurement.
{"formula": "C8H2ClIN2S2Se2", "space_group": "Pc", "property": "refractive index and optical absorption", "method": {"name": "r²SCAN+rVV10 by independent particles, moved to HSE06's gap, without excitons, local fields, phonons or spin–orbit coupling", "program": "dft", "known_error": "In our tests on three crystals of molecules or rare-gas atoms the refractive index was 6 to 9% too high, partly because their relaxed cells are denser than the measured ones."}, "notes": ["Local fields, which are strong in a molecule or a molecular ion, would lower the index most along its bonds, and can halve the birefringence. If p, d or f levels of I form a band edge, spin–orbit coupling mixes them, which can brighten a weak or forbidden transition, though not one that parity forbids.", "The onsets rest on HSE06's gap, which is too narrow in such crystals, and leave out excitons, which lower a real edge and so take back much of that error, or reverse it. In our two tests, that gap lay 0.3 and 0.4 eV above the measured edge of absorption.", "Coordinates of k are in the reciprocal axes of the conventional cell."], "caution": "The crystal's structure or ground state is in some doubt; see the notes after the results.", "values": {"refractive_index_at_long_wavelengths": 2.17, "electronic_permittivity": 4.71, "refractive_index_at_589_nm": 2.47, "refractive_index_at_589_nm_by_polarisation": {"along b": 2.15, "at 17° from a": 2.33, "at 27° from c": 2.87}, "birefringence_at_long_wavelengths": 0.444, "birefringence_at_589_nm": 0.713, "abbe_number": null, "onset_of_direct_absorption_at_1_per_μm_eV": 2.37, "onset_above_band_gap_eV": 0.35, "onset_of_direct_absorption_at_10_per_μm_eV": 2.4, "direct_absorption_at_589_nm_per_μm": 0, "efficiency_of_an_ideal_solar_cell_0.5_μm_thick_by_direct_absorption_percent": 12.2}, "structure": {"cell": {"a": 6.652, "b": 3.995, "c": 22.622, "beta": 100.06}, "sites": [["C", "2a", 0, 0.0327, 0], ["C", "2a", 0.0897, 0.2899, 0.6087], ["C", "2a", 0.1787, 0.4497, 0.6591], ["C", "2a", 0.248, 0.2755, 0.265], ["C", "2a", 0.4263, 0.2636, 0.245], ["C", "2a", 0.6629, 0.328, 0.9414], ["C", "2a", 0.8168, 0.0432, 0.0235], ["C", "2a", 0.8403, 0.314, 0.9176], ["H", "2a", 0.5272, 0.452, 0.9178], ["H", "2a", 0.8494, 0.423, 0.8743], ["N", "2a", 0.0094, 0.1629, 0.9469], ["N", "2a", 0.6503, 0.1871, 0.9945], ["Se", "2a", 0.2333, 0.1695, 0.5461], ["Se", "2a", 0.8122, 0.1536, 0.5991], ["S", "2a", 0.0422, 0.4491, 0.2168], ["S", "2a", 0.4355, 0.4225, 0.1734], ["I", "2a", 0.1946, 0.0917, 0.3469], ["Cl", "2a", 0.6489, 0.1028, 0.2836]], "relaxed_in": "r²SCAN+rVV10", "starting_structure": "a measured one from the Crystallography Open Database"}, "ground_state": {"method": "r²SCAN+rVV10", "program": "dft", "energy_above_hull_meV_per_atom": 431, "magnetic_order": "none"}, "notes_on_the_results": {"notes": ["Every transition is moved up by 0.70 eV, which makes the least direct gap 2.37 eV, as in HSE06. The band gap in HSE06 is 2.02 eV, and without phonons nothing is absorbed between the two.", "The transition across r²SCAN+rVV10's least direct gap, at a point near k = (0.33, 0.03, 0.17), is weak: its Kane energy 2|p|²/m is 0.16 eV, as a mean over polarisations. That is summed over the 2 transitions within about 0.03 eV of the lowest. The first transition at that point whose mean Kane energy is 1 eV or more lies 2.52 eV higher. But absorption is strong just above that gap, so the transition across the least direct gap doesn't describe the edge.", "The polarisations' onsets lie close together: their spread, from where one reaches 1 per μm to where all do, is 0.04 eV.", "Up to 9 eV, the mean ε₂, smoothed by 0.1 eV, has 5 peaks, of which the lowest in energy and the most prominent are 4.8 at 2.5 eV, 4.0 at 5.3 eV, 3.8 at 7.0 eV and 4.6 at 8.5 eV.", "The mean index rises by 0.2259 from 656 to 486 nm, for an Abbe number of 6.5, which doesn't count, since the crystal absorbs at or near those wavelengths.", "Sunlight (AM1.5G) offers 14.1 mA/cm² above the band gap of 2.02 eV, of which a film 500 nm thick on a mirror, with no reflection at its front, absorbs 7.8 by direct transitions. With only the radiative loss of a perfect absorber with that gap, a film's efficiency would be 12.2%. With so indirect a gap a real film also absorbs with a phonon's help, as silicon does, and could be far more efficient.", "The remaining notes are on the crystal's structure and ground state.", "Its volume ends 6% smaller than in the measured structure from which it began. The calculation leaves out thermal and zero-point expansion.", "In our tests on crystals of molecules, so narrow a gap in r²SCAN+rVV10 was typically 25 to 40% narrower than HSE06's, which may itself be too narrow."]}, "run_times": {"this_property": ["HSE06 single point with band energies (36 atoms, 30 k-points, bands at 8 k-points): 53 s on 32 vCPUs (AMD EPYC).", "r²SCAN+rVV10 single point with independent-particle optics (36 atoms, 30 k-points, 232 bands, k·p interpolation between the k-points): 83 s on 16 vCPUs (Intel Xeon).", "r²SCAN+rVV10 single point with independent-particle optics (36 atoms, 30 k-points, 1 k-point for the optics, 54 empty bands): 37 s on 16 vCPUs (Intel Xeon).", "Together these used 60 vCPU-minutes."]}}